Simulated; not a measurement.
{"formula": "Ca3Au4P2", "space_group": "C2/m", "property": "Mössbauer parameters", "of": {"nucleus": "197Au"}, "method": {"name": "r²SCAN", "program": "dft", "known_error": "Those of linear gold(I) were 11 to 38% too small, and those of square-planar gold(III) up to 1.9 mm/s off, most of all where the measured one is near zero."}, "notes": ["Spin–orbit coupling is left out, which can move the gradients at and beside Au. In our tests it moved some heavy elements' by next to nothing, and Bi's in Bi₂Se₃ by over half.", "The line was fitted to shifts from −1.47 to +2.45 mm/s, so one outside that range may be further off."], "values": {"sites": {"Au1": {"isomer_shift_mm_per_s": null, "quadrupole_splitting_mm_per_s": 5.38, "Vzz_1e21_V_per_m2": 50.3, "asymmetry": 0.22, "Vzz_axis": "at 88° to its shortest bond (to P)"}, "Au2": {"isomer_shift_mm_per_s": null, "quadrupole_splitting_mm_per_s": 4.71, "Vzz_1e21_V_per_m2": 42.3, "asymmetry": 0.56, "Vzz_axis": "at 89° to its shortest bond (to P)"}}}, "structure": {"cell": {"a": 10.862, "b": 4.331, "c": 8.636, "beta": 108.68}, "sites": [["Ca", "2a", 0, 0, 0], ["Ca", "4i", 0.3336, 0, 0.3448], ["Au", "4i", 0.0517, 0, 0.373], ["Au", "4i", 0.2811, 0, 0.9253], ["P", "4i", 0.3945, 0, 0.7197]], "relaxed_in": "r²SCAN", "starting_structure": "a calculated one from the Alexandria database"}, "ground_state": {"method": "r²SCAN", "program": "dft", "energy_above_hull_meV_per_atom": 15, "magnetic_order": "none"}, "notes_on_the_results": {"notes": ["The parameters are for atoms at rest. Velocities are for the γ ray of 77.3 keV. The splitting has the sign of eQVzz, for the ground level's tabulated quadrupole moment Q of +547 mb (Stone, IAEA, INDC(NDS)-0833, 2021). A site's number counts its element's sites in the structure's order.", "At Au1 the isomer shift comes out as +3.93 mm/s.", "At Au2 the isomer shift comes out as +4.55 mm/s.", "By Löwdin's projections in the DFT code, Au1's d orbitals hold 9.63 electrons, and dxy + dx²−y² − (dxz + dyz)/2 − dz² is −0.07, with z along the axis of Vzz; Au2's d orbitals hold 9.68 electrons, and dxy + dx²−y² − (dxz + dyz)/2 − dz² is −0.06, with z along the axis of Vzz. These counts move charge from anions to cations, so they compare only between sites with like neighbours, and to about 0.03 electron. A positive imbalance makes Vzz more positive, but uneven p orbitals, which aren't counted, often outweigh it.", "The isomer shift is against a source in Pt, from the density at the nucleus by a straight line that is fitted to the measured shifts of 12 sites. It misses those by nearly a fifth of their range, so the shift isn't given as a value."]}, "run_times": {"this_property": ["r²SCAN single point with electric field gradients (9 atoms, 2,304 k-points): 72 s on 16 vCPUs (Intel Xeon).", "r²SCAN single point with electric field gradients on a coarser k-mesh as a check (9 atoms, 960 k-points): 53 s on 4 vCPUs (Intel Xeon).", "r²SCAN single point (9 atoms, 480 k-points): 12 s on 16 vCPUs (AMD EPYC).", "Together these used 26 vCPU-minutes."]}}